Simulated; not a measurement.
{"formula": "Ca3(PO4)2", "space_group": "Amm2", "property": "electric field gradients and quadrupole couplings", "method": {"name": "r²SCAN", "program": "dft", "known_error": "In our tests on 74 crystals, 83 quadrupole couplings of various elements lay typically 10% from the measured ones, and within 25% four times in five, though small ones can be far off."}, "notes": ["The gradients are for atoms at rest. Vzz is the tensor's principal value of largest size. A coupling is the size of eQVzz/h, for the isotope's tabulated quadrupole moment Q (Stone, IAEA, INDC(NDS)-0833, 2021). A site's number counts its element's sites in the structure's order.", "The remaining notes are on the crystal's structure and ground state.", "The gap in r²SCAN is typically 20 to 30% too narrow, by our tests."], "caution": "Some of these results are doubtful; see the notes after them.", "structure": {"cell": {"a": 7.159, "b": 5.564, "c": 8.806}, "sites": [["Ca", "2a", 0, 0, 0], ["Ca", "4c", 0.2716, 0, 0.3161], ["P", "2a", 0, 0, 0.6576], ["P", "2b", 0.5, 0, 0.9564], ["O", "4c", 0.1726, 0, 0.5592], ["O", "4c", 0.3193, 0, 0.0534], ["O", "4d", 0, 0.2262, 0.7657], ["O", "4e", 0.5, 0.2263, 0.8559]], "relaxed_in": "r²SCAN", "starting_structure": "a calculated one from the Materials Project"}, "values": {"sites": {"Ca1": {"Vzz_1e21_V_per_m2": -4.65, "asymmetry": 0.56, "isotope": "43Ca", "quadrupole_coupling_size_MHz": 4.59, "highest_NQR_line_MHz": 0.951}, "Ca2": {"Vzz_1e21_V_per_m2": -2.02, "asymmetry": 0.54, "isotope": "43Ca", "quadrupole_coupling_size_MHz": 1.99, "highest_NQR_line_MHz": 0.414}, "P1": {"Vzz_1e21_V_per_m2": 2.72, "asymmetry": 0.81}, "P2": {"Vzz_1e21_V_per_m2": -0.83, "asymmetry": 0.61}, "O1": {"Vzz_1e21_V_per_m2": 7.11, "asymmetry": 0.41, "Vzz_axis": "towards a neighbouring P", "isotope": "17O", "quadrupole_coupling_size_MHz": 4.4, "highest_NQR_line_MHz": 1.28}, "O2": {"Vzz_1e21_V_per_m2": 9.44, "asymmetry": 0.4, "Vzz_axis": "towards a neighbouring P", "isotope": "17O", "quadrupole_coupling_size_MHz": 5.84, "highest_NQR_line_MHz": 1.7}, "O3": {"Vzz_1e21_V_per_m2": 7.58, "asymmetry": 0.39, "Vzz_axis": "towards a neighbouring P", "isotope": "17O", "quadrupole_coupling_size_MHz": 4.69, "highest_NQR_line_MHz": 1.37}, "O4": {"Vzz_1e21_V_per_m2": 8.71, "asymmetry": 0.16, "Vzz_axis": "towards a neighbouring P", "isotope": "17O", "quadrupole_coupling_size_MHz": 5.39, "highest_NQR_line_MHz": 1.61}}}, "ground_state": {"method": "r²SCAN", "program": "dft", "energy_above_hull_meV_per_atom": 89, "magnetic_order": "none"}, "notes_on_the_results": {"notes": ["By Löwdin's projections, O2's p orbital along the axis of Vzz holds 1.55 electrons, and the two across it 1.78 each on average; O3's p orbital along the axis of Vzz holds 1.56 electrons, and the two across it 1.77 each on average; O4's p orbital along the axis of Vzz holds 1.56 electrons, and the two across it 1.78 each on average. These counts move charge from anions to cations, so they compare only between sites with like neighbours, and to about 0.03 electron. In our tests such counts followed large changes of a gradient, but not always those of about 10%.", "Where the asymmetry is near 1, Vzz's sign and axis say little.", "The remaining notes are on the crystal's structure and ground state.", "The crystal's relaxation began in space group C2 with 13 atoms in the primitive cell, and ended within 0.03 Å of the higher symmetry of space group Amm2.", "The crystal lies 89 meV per atom above another structure of this formula, one from the Materials Project in space group R3.", "Another structure of this formula, a measured one (COD 9005865) in space group R-3m, lies 75 meV per atom below the crystal."]}, "run_times": {"this_property": ["r²SCAN single point with electric field gradients (13 atoms, 245 k-points): 35 s on 4 vCPUs (Intel Xeon).", "r²SCAN single point (13 atoms, 245 k-points): 48 s on 4 vCPUs (Intel Xeon).", "Together these used 5.5 vCPU-minutes."]}}